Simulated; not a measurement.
{"formula": "HoAgPb", "space_group": "P6_3mc", "property": "surface energy and work function", "of": {"face": "(0 0 0 1)", "terminations": ["half a plane of Ho, with Ag at 1.34 Å beneath it as cut", "half a plane of Ho, with Pb at 1.64 Å beneath it as cut"]}, "method": {"name": "r²SCAN on a slab", "program": "our DFT code", "known_error": "In our r²SCAN tests, work functions were 0.2 eV too low on average and up to 0.7 (37 faces of 16 crystals), and five elements' mean surface energies within 21% of measurement; compounds' are untested."}, "notes": ["The surface stress is rough: in our test on one face of a metal, it went from 0.8 to 1.9 N/m with the mesh and the thickness.", "The cut leaves half of one plane on each side, and a face that ends in a whole plane can have very different values.", "The cut breaks 15.3 Ho–Ag (3.05 to 3.65 Å), 15.3 Ho–Pb (3.20 to 3.45 Å), 5.1 Ag–Pb (2.98 Å) and 5.1 Ho–Ho (3.74 Å) bonds per nm², for the two new faces together.", "The slab's two sides differ, so its energy and stress are their means, and any pair of numbers is in the order of the terminations.", "The slab is bare and stoichiometric. A learned potential (PET-OMat) chose its cut and starting positions, from which r²SCAN relaxed it, with its middle held. A reconstruction may have been missed, and no other thickness was tried.", "The values leave out spin–orbit coupling.", "The remaining notes are on the crystal's structure and ground state.", "Ho is calculated as trivalent, with its 4f electrons held in the core, so their moment and levels are left out. Its PAW file is pslibrary's, regenerated with an added f projector that was set by agreement with VASP.", "The ground state's values with spin–orbit coupling are our DFT code's without it, plus the changes that VASP finds in r²SCAN, since our DFT code can't add it with our PAW files that hold 4f electrons in the core."], "caution": "The crystal's structure or ground state is in some doubt; see the notes after the results.", "structure": {"cell": {"a": 4.753, "c": 7.481}, "sites": [["Ho", "2a", 0, 0, 0], ["Ag", "2b", "1/3", "2/3", 0.1788], ["Pb", "2b", "1/3", "2/3", 0.7802]], "relaxed_in": "r²SCAN", "starting_structure": "a calculated one from the Materials Project", "slab": {"atoms": 24, "thickness_A": 15.0, "surface_cell": {"a": 4.75, "b": 8.23, "gamma": 90.0}}}, "values": {"mean_surface_energy_J_per_m2": 1.2, "work_function_eV": [2.63, 2.97], "mean_tensile_surface_stress_averaged_over_directions_N_per_m": -0.6, "outer_atoms_move_out_from_slab_middle_A": [{"Ho": -0.58}, {"Ho": -0.45}]}, "ground_state": {"method": "r²SCAN", "program": "our DFT code", "energy_above_hull_meV_per_atom": 0, "magnetic_order_without_4f_moments": "none"}, "notes_on_the_results": {"notes": ["Another cut of this face gives 1.27 J/m², as the mean of its two sides.", "The remaining notes are on the crystal's structure and ground state.", "Learned potentials relaxed some other structures of this formula and put them higher, and DFT didn't calculate them, so one may still be lower."]}, "run_times": {"this_property": ["The learned potential PET-OMat, first guess at the structure, which DFT may not use (6 atoms): 10 s on 4 vCPUs (AMD EPYC).", "The learned potential PET-OMat, screening and relaxations of candidate slabs, 3 runs (at most 112 atoms): from 35 s (1 face) to 5.4 min (12 faces) on 16 vCPUs (AMD EPYC), summing to 6.8 min.", "Our DFT code, r²SCAN relaxation in a fixed cell, 6 runs (cell with vacuum): from 23 s (12 atoms, 64 k-points, 6 steps) to 5.9 min (60 atoms, 16 k-points, 7 steps) on 16 vCPUs, summing to 13 min.", "Our DFT code, r²SCAN single point, 7 runs: from 33 s (12 atoms, 756 k-points) to 5.8 min (60 atoms, 30 k-points, cell with vacuum) on 16 vCPUs (AMD EPYC), summing to 12 min.", "Our DFT code, r²SCAN single point, 4 runs: from 31 s (6 atoms, 1,296 k-points) to 2.3 min (6 atoms, 1,536 k-points) on 4 vCPUs (AMD EPYC), summing to 5.4 min.", "Together these used 8.7 vCPU-hours.", "These runs were for 6 cuts of its faces together."]}}